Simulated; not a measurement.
{"formula": "MgAl2GeN4", "space_group": "I-42m", "property": "spin–orbit splittings at the band edges", "method": {"name": "r²SCAN with spin–orbit coupling", "program": "dft", "known_error": "In our tests on 11 semiconductors with no atom heavier than tellurium, r²SCAN's split-off energies were typically 5% under the measured ones (in Carrier and Wei, arXiv:cond-mat/0403409), while its gaps are usually too narrow, and its spin splittings have had only one test against measurement (Sakano et al., arXiv:1205.3005)."}, "notes": ["The bands, and so the gap, were made self-consistent with spin–orbit coupling, with no atom moved.", "The remaining notes are on the crystal's structure and ground state.", "The gap in r²SCAN is typically 20 to 30% too narrow, by our tests."], "structure": {"cell": {"a": 4.501, "c": 8.715}, "sites": [["Mg", "2a", 0, 0, 0], ["Al", "4d", 0, 0.5, 0.25], ["Ge", "2b", 0, 0, 0.5], ["N", "8i", 0.2318, 0.2318, 0.3686]], "relaxed_in": "r²SCAN", "starting_structure": "a calculated one from the Alexandria database"}, "values": {"r²SCAN_gap_without_the_coupling_eV": 3.95, "r²SCAN_gap_with_the_coupling_eV": 3.94, "valence_top_at": "Γ", "conduction_bottom_at": "Γ", "valence_spin_splitting_meV": 0, "valence_spin_splitting_coefficient_α_eV_Å": "under 0.05", "conduction_spin_splitting_meV": 0, "conduction_spin_splitting_coefficient_α_eV_Å": "under 0.05"}, "ground_state": {"method": "r²SCAN", "program": "dft", "energy_above_hull_meV_per_atom": 37, "magnetic_order": "none"}, "notes_on_the_results": {"notes": ["Without the coupling, the valence edge at Γ has three levels within 111 meV. With it, the second pair of levels there lies 11 meV lower than the first, and the third 118 meV lower. The closest fit to one threefold level has a split-off energy of 17 meV. That doesn't count as a value, since unrelated levels can fit so small an energy by chance.", "Without the coupling, the conduction edge isn't a threefold level that lies clear of the other bands, so it gets no split-off energy.", "Spins at the valence edge: the band's two branches lie within 1 meV of each other. Near Γ they have no splitting that is linear in k, or one with a coefficient under 0.05 eV Å.", "Spins at the conduction edge: the band's two branches lie within 1 meV of each other. Near Γ they have no splitting that is linear in k, or one with a coefficient under 0.05 eV Å."]}, "run_times": {"this_property": ["r²SCAN+SOC single point with band energies (8 atoms, 5×5×5 k-mesh, with a search for the band edges): 14 s on 16 vCPUs (AMD EPYC)."]}}